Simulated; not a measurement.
{"material": "amorphous Hf₀.₆Ti₀.₄O₂ on GaN", "family": "amorphous insulators on GaN and silicon carbide", "design": {"channel": "GaN", "host": "Hf", "guest": "Ti", "share": 0.4, "nitrogen": 0}, "what": "band alignment of amorphous Hf₀.₆Ti₀.₄O₂ on GaN(0001)", "method": "The line-up is the mean of 10 stacks in r²SCAN, and the insulator's edges are the median of 6 vibrating cells in dielectric-dependent PBE0. All were quenched with the learned potential PET-MAD. The channel's edges are HSE06's, with spin–orbit coupling. The code is our DFT code, but for the channel's lattice and spin–orbit shift and the permittivity, which are VASP's. The interfaces are abrupt, with no interlayer. A stack has a gap if r²SCAN gives it over 0.3 eV at its one k-point. The others are averaged in, and the barriers are unsound if they are the majority. The optical permittivity is from r²SCAN in VASP.", "check_against_measurements": {"summary": "Barriers for holes were compared with 18 photoemission values from three groups, mostly of simple oxides on GaN. A change of insulator within one group's values was 0.63 eV off, against 1.03 eV for predicting no change, but among the metal oxides alone it was hardly better than predicting no change. Barriers for electrons failed the same check (1.6 eV off, no better than no change), and oxynitrides, the interface's own dipole and the other properties are unchecked.", "properties": {"barrier for holes": {"bar": "missed, with an error in a change of 0.63 eV, where 0.5 was allowed and predicting no change gives 1.03", "least_change_taken_as_resolved": "0.65 eV"}}, "failed": {"barrier for electrons": "an error in a change of 1.63 eV, against a bar of 0.50 and 1.60 for predicting no change"}}, "known_limit": "Against 12 measured cases on GaN and SiC, ten of this method's conduction edges were within about 0.8 eV, as often high as low. MgO's was about 3 eV too low, and that of an oxide of Al and Ti 1.5 eV too high. So a change in the barrier for electrons between insulators was no better than predicting none.", "caveats": ["By our own rule, a cell is partly crystallised if its cations' strongest Bragg peak is over half a perfect crystal's. Glassy ones have 0.15 to 0.4 of it, and some lie between.", "The hybrid's gaps of these glasses can miss those of real films by about 2 eV either way. Silica's is 9.9 eV against a measured 8.9 (Afanas'ev and Stesmans, 2000), and MgO's barriers on GaN are 2.3 eV for holes and 0.1 for electrons, against a measured 1.2 and 2.8 (Supardan and colleagues, 2019)."], "against_photoemission": "This very pair wasn't compared. In the check's HfO₂ on GaN, the barrier for holes is 0.31 eV above the median of 2 series of measurements (whose values span 1.3 eV). This design may miss by another amount.", "percent_of_stacks_with_a_gap": 100.0, "channel_gap_ev": 3.154, "values": {"electron_barrier_ev": 1.258, "hole_barrier_ev": 0.921, "insulator_gap_ev": 5.333, "density_g_cm3": 6.734, "optical_permittivity": 4.366}, "standard_errors_of_sampling": {"electron_barrier_ev": 0.108, "hole_barrier_ev": 0.106, "insulator_gap_ev": 0.13, "density_g_cm3": 0.089, "optical_permittivity": 0.061}, "partly_crystallised_but_counted_with_the_rest": {"stacks": "0 of 10", "cells_of_the_glass": "0 of 6"}, "definitions": "The barrier for holes is the channel's valence edge less the insulator's, and that for electrons is the insulator's conduction edge less the channel's. By our own rule, the glass's valence edge passes over one filled level for every 20 anions, which in oxides usually puts it 0.2 to 0.7 eV under the highest, and with nitrogen can put it further. Its conduction edge passes over up to as many empty levels that are spread over fewer than ten atoms.", "run_times": ["r²SCAN and HSE06 on the channel's crystal in our DFT code (4 atoms): 11 s on 16 vCPUs (Intel Xeon).", "melt, quench and vibrations of the glass with PET-MAD, 6 runs (105 atoms): 1,919 to 3,175 s each on 4 vCPUs (AMD EPYC).", "r²SCAN relaxation of the glass in our DFT code, 6 runs (105 atoms): 136 to 359 s each on 16 vCPUs (AMD EPYC).", "levels of the glass in our DFT code, once with HSE06 and twice with dielectric-dependent PBE0, 6 runs (105 atoms): 445 to 846 s each on 16 vCPUs (AMD EPYC, Intel Xeon).", "melt and quench of the insulator on the channel with PET-MAD, 10 runs (282 atoms): 1,068 to 2,437 s each on 16 vCPUs (AMD EPYC, Intel Xeon).", "r²SCAN relaxation of the stack in our DFT code, 10 runs (372 atoms): 495 to 902 s each on 16 vCPUs (AMD EPYC, Intel Xeon)."]}